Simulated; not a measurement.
{"formula": "Pd5AuSn4", "space_group": "Immm", "property": "Bader charges", "method": {"name": "r²SCAN, with Bader's analysis of the density", "program": "our DFT code", "known_error": "In our tests on over 100 crystals, our DFT code's and VASP's mean charges of an element differed by 0.01 e in the median, and by about 0.3 e at most, in perchlorates, where our DFT code's match a calculation with all the electrons."}, "notes": ["Sites are numbered by element in the order of the structure's list, and are given only where an element's atoms differ by 0.05 e or more.", "A Bader charge is not an oxidation state: in a salt it's usually smaller, and in an alloy it also counts how the atoms share the space.", "Our own script averages the atoms' charges, and gives any maximum of the density on a bond between two like atoms of a non-metal or metalloid to those atoms.", "Electrons between the atoms, as in an electride, count as an atom's unless the density has a maximum there.", "The values leave out spin–orbit coupling."], "values": {"mean_charges_e": {"Pd": -0.46, "Au": -0.57, "Sn": 0.71}, "charges_of_unlike_sites_e": {"Pd1": -0.42, "Pd2": -0.47}, "mean_basin_volumes_Å3": {"Pd": 18.4, "Au": 24.4, "Sn": 18.9}}, "structure": {"cell": {"a": 3.613, "b": 8.492, "c": 12.525}, "sites": [["Pd", "2a", 0, 0, 0], ["Pd", "8l", 0, 0.216, 0.1638], ["Au", "2d", 0.5, 0, 0.5], ["Sn", "4h", 0, 0.2562, 0.5], ["Sn", "4j", 0.5, 0, 0.24]], "relaxed_in": "r²SCAN", "starting_structure": "a calculated one from the Alexandria database"}, "ground_state": {"method": "r²SCAN", "program": "our DFT code", "energy_above_hull_meV_per_atom": 90, "magnetic_order": "none"}, "run_times": {"this_property": ["Our DFT code, r²SCAN single point with Bader charges (10 atoms, 432 k-points): 63 s on 4 vCPUs (Intel Xeon)."]}}